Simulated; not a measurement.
{"formula": "Ba2NiCuIn6", "space_group": "R-3m", "property": "orbital make-up of the electronic states", "method": {"name": "r²SCAN, with Löwdin's projections of the states", "program": "our DFT code", "known_error": "In our tests on 61 crystals, our DFT code and VASP agreed within 0.05 eV on a centre and 1 point on a share nine times in ten, but another choice of orbitals often changes a share by 10 to 60% of itself, and typically moves a centre by 0.1 eV, or by 0.3 for an early metal's d and 0.7 for a metal's p."}, "notes": ["Our DFT code projects the states on free atoms' orbitals, made orthogonal by Löwdin's method, and our own script averages over energy, so counts and shares are approximate.", "A shell's centre is the mean energy of the middle 80% of its filled states, over all its element's atoms, and its marks are the means around their 10% and 90% points. Its count includes its share of the bonds, so a formally empty shell has one too.", "Energies are from the Fermi level, and states are counted down to −12 eV, or −17 for Ba 5p, In 5s and In 5p. A shell may have gaps between its marks, so its centre is a mean and needn't be a level. Weight in a distant band can pull a mark far out, and the centre too.", "Densities of states are of both spins, and are converged to about 5%, except beside narrow peaks and in dips. Those at the Fermi level are averaged over about 0.1 eV, so beside a steep edge they take in its tail.", "The rest of the states lies in shells that aren't named, such as most elements' outer s, or in no orbital, as between the atoms. Most metals' empty p shells aren't projected on, so their neighbours' counts and shares take in part of that weight.", "The empty d shell of Ba is projected on for the shares, and not for the counts.", "The d shell of Ba is wide enough to take in part of the neighbours' states, so its weight at the Fermi level can be too high.", "These states are calculated without spin–orbit coupling, which would split Ba 5p and In 5p."], "structure": {"cell": {"a": 7.02, "c": 18.876}, "sites": [["Ba", "6c", 0, 0, 0.2083], ["Ni", "3a", 0, 0, 0], ["Cu", "3b", 0, 0, 0.5], ["In", "18h", 0.1437, 0.8563, 0.6095]], "relaxed_in": "r²SCAN", "starting_structure": "a calculated one from the Alexandria database"}, "values": {"filled_shells": {"Ba 5p": {"electrons_per_atom": 5.9, "centre_eV": -14.28, "lower_mark_eV": -14.5, "upper_mark_eV": -14.1}, "Ni 3d": {"electrons_per_atom": 9.0, "centre_eV": -2.05, "lower_mark_eV": -3.0, "upper_mark_eV": -1.0}, "Cu 3d": {"electrons_per_atom": 9.7, "centre_eV": -3.35, "lower_mark_eV": -3.9, "upper_mark_eV": -2.8}, "In 5s": {"electrons_per_atom": 1.3, "centre_eV": -5.59, "lower_mark_eV": -8.3, "upper_mark_eV": -2.0}, "In 5p": {"electrons_per_atom": 2.3, "centre_eV": -2.84, "lower_mark_eV": -7.5, "upper_mark_eV": -0.6}}, "states_at_the_fermi_level_per_eV_per_atom": 0.38, "mean_states_per_eV_per_atom_in_ranges_from_the_fermi_level": {"−1.5 to 0 eV": 0.54, "−0.3 to 0 eV": 0.35, "0 to 0.3 eV": 0.43, "0 to 1.5 eV": 0.52}, "shares_at_the_fermi_level_percent": {"In 5p": 43, "Ba 5d": 23, "In 5s": 13, "Ni 3d": 12, "Cu 3d": 4, "the rest": 5}, "states_at_the_fermi_level_per_eV_per_atom_of_its_element": {"Ba 5d": 0.43, "Ni 3d": 0.45, "Cu 3d": 0.15, "In 5s": 0.086, "In 5p": 0.27}}, "ground_state": {"method": "r²SCAN", "program": "our DFT code", "energy_above_hull_meV_per_atom": 122, "magnetic_order": "none"}, "notes_on_the_results": {"notes": ["Within 1.5 eV of the Fermi level the density of states, per eV and atom and averaged over about 0.1 eV, is highest (0.76) at +1.45 eV. Within 1.5 eV of the Fermi level it is lowest (0.32) at −0.10 eV."]}, "run_times": {"this_property": ["Our DFT code, r²SCAN single point with density of states, 2 runs (10 atoms, 6×6×6 k-mesh, 12×12×12 k-mesh for the density of states): 26 to 43 s each on 16 vCPUs (Intel Xeon).", "Of these, the runs added for the analysis of the shells (methods run: r²SCAN) used 6.9 vCPU-minutes.", "Of these, the runs added for the analysis of the Fermi level (methods run: r²SCAN) used 11 vCPU-minutes.", "A calculation may also rest on runs that weren't added for it."]}}